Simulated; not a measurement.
{"formula": "MnNb2S6", "space_group": "C2/m", "property": "altermagnetism and spin splitting", "method": {"name": "r²SCAN+rVV10", "program": "dft", "known_error": "Its classing of a given order agreed with a second analysis for all 137 antiferromagnets in our tests, so it is as sure as the calculated order and structure."}, "notes": ["These values belong to the calculated collinear order, which may well not be the real one, and another order would have others.", "The remaining notes are on the crystal's structure and ground state.", "r²SCAN+rVV10 can choose the wrong magnetic order, or give one to a crystal that really has none."], "caution": "The crystal's structure or ground state is in some doubt; see the notes after the results.", "values": {"is_altermagnet": false, "largest_spin_moment_within_a_sphere_μB": 3.07}, "structure": {"cell": {"a": 12.068, "b": 3.291, "c": 9.931, "beta": 117.37}, "sites": [["Mn", "2a", 0, 0, 0], ["Nb", "4i", 0.3208, 0, 0.7106], ["S", "4i", 0.0063, 0, 0.2331], ["S", "4i", 0.2121, 0, 0.1227], ["S", "4i", 0.3367, 0, 0.458]], "relaxed_in": "r²SCAN+rVV10", "starting_structure": "a calculated one from the Alexandria database"}, "ground_state": {"method": "r²SCAN+rVV10", "program": "dft", "energy_above_hull_meV_per_atom": 77, "magnetic_order": "antiferromagnetic"}, "notes_on_the_results": {"notes": ["In the calculated order, spins are opposed in all of the Mn–Mn pairs at 3.29 Å. The real crystal's pattern can be another.", "It isn't an altermagnet, since a translation takes one spin's atoms to the other's, which makes the two spins' bands the same at every k-point. None of the orders that were searched is one.", "The remaining notes are on the crystal's structure and ground state.", "Calculated moments can open a gap as narrow as this crystal's in one that is really a metal, as r²SCAN's do in TaSe₂, though a real gap may also be wider."]}}